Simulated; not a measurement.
{"formula": "TiVO4", "space_group": "Cmmm", "property": "band gap", "method": {"name": "HSE06, without phonons or spin–orbit coupling", "program": "dft", "known_error": "In our tests on seven magnetic oxides of Ti or V, HSE06's gap was 0.9 to 2.2 eV wider than the measured one."}, "notes": ["Whether the gap is direct is judged in the zone of the magnetic cell, which is 4 times as large as the crystal's primitive cell and folds its bands.", "HSE06 can hold up moments and open a false gap in a compound that is really a metal, as many with one d electron or a mixed valence are.", "The remaining notes are on the crystal's structure and ground state.", "r²SCAN+U can choose the wrong magnetic order, or give one to a crystal that really has none.", "A U can give moments to a compound with one d electron that really has none, as it does the metal SrVO₃, and VO₂, whose ions really pair."], "values": {"band_gap_eV": 2.26, "gap_type": "indirect", "least_direct_gap_eV": 2.63, "sizes_of_the_largest_moments_within_atomic_spheres_μB": {"V": 0.82}}, "structure": {"cell": {"a": 6.364, "b": 6.409, "c": 2.981}, "sites": [["Ti", "2a", 0, 0, 0], ["V", "2c", 0.5, 0, 0.5], ["O", "4h", 0.2007, 0, 0.5], ["O", "4i", 0, 0.3048, 0]], "relaxed_in": "r²SCAN+U (U = 1.4 eV on Ti and 1 eV on V)", "starting_structure": "a calculated one from the Alexandria database"}, "ground_state": {"method": "r²SCAN+U", "program": "dft", "energy_above_hull_meV_per_atom": 25, "band_gap_eV": 0.82, "magnetic_order": "antiferromagnetic"}, "notes_on_the_results": {"notes": ["The remaining notes are on the crystal's structure and ground state.", "Another structure of this formula, one from Alexandria in space group C2/m, lies 20 meV per atom below the crystal."]}, "run_times": {"this_property": ["HSE06 single point with band energies (24 atoms, 32 k-points, bands at 7 k-points, spin-polarised): 64 s on 16 vCPUs (AMD EPYC)."]}}